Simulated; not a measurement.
{"material": "amorphous Sb₃₈Te₆₂", "family": "selector and phase-change alloys", "design": {"base": "Sb", "second": "Te", "second_percent": 62, "third": null, "third_percent": 0, "fourth": null, "fourth_percent": 0}, "nominal_atomic_percent": {"Sb": 38.0, "Te": 62.0}, "method": "One cell of this glass, which learned potentials quenched from the melt and DFT then relaxed. One cell's values scatter about the glass's. The melts were cooled under a load, which was chosen to bring six trial glasses near their measured densities. So fast a quench leaves more disorder than a real glass has, and the composition may really crystallise or unmix. VASP then calculated the cells in r²SCAN+rVV10 at one k-point, without spin. A cell counts as relaxed if no force is over 0.15 eV/Å. A learned potential proposes how the ions follow a strain or a field, and directions in which it slides are pinned. That can leave one cell's modulus a fifth too high. The moduli are Voigt's averages, an upper bound. Neighbours are counted within 0.4 Å of the sum of their covalent radii but not across four-membered rings, and their means are over the atoms. The mean bond length averages each kind of bond's median. The formation energy is from the elements' crystals and molecules, whose runs had their own cutoff and k-meshes, with no correction. The electrons' responses are plain r²SCAN's. The spectrum is of independent electrons on a finer mesh, with the empty bands raised by HSE06's shift. Tauc's line is fitted where α is 100,000 to 400,000 per cm. The index is at 1550 nm, from that spectrum alone. The index leaves out the defects' absorption, below the Tauc gap or under 0.25 eV in r²SCAN. A nearly gapless cell's index can be a fifth from the others'.", "check_against_measurements": {"summary": "Against measurements on chalcogenide films and glasses, this method's mean error, and its root-mean-square error in a change, were: density 3% low and 4% (32 cases, and 1 with no value); Young's modulus 14% low and 20% (32 cases); index 7% high and 11% (18 cases); dielectric constant κ 4% high and 24% (8 cases, and 2 with no value); Tauc gap 22% low and 29% (27 cases). Over amorphous materials of all sorts, they were 1% high and 2% for 50 bond lengths, and 1% high and 13% for 53 coordination numbers. Between like materials the Tauc gap did no better than predicting no change. There were too few cases to judge dielectric constant κ. No formation energy or thermal conductivity was compared.", "properties": {"density": {"bar": "met", "least_change_taken_as_resolved": "10%"}, "Young's modulus": {"bar": "missed, with an error in a change of 20%, against a bar of 13% and 44% for predicting no change", "least_change_taken_as_resolved": "22%"}, "refractive index": {"bar": "missed, with an error in a change of 11%, against a bar of 3.5% and 22% for predicting no change", "least_change_taken_as_resolved": "13%"}, "mean bond length": {"bar": "missed, with an error in a change of 2.7% among films, against a bar of 2% and 22% for predicting no change", "least_change_taken_as_resolved": "4%"}, "mean coordination number": {"bar": "missed, with an error in a change of 13% (15% among films), against a bar of 10% and 69% for predicting no change", "least_change_taken_as_resolved": "17%"}}, "failed": {"Tauc gap, between like materials": "an error in a change of 29%, against a bar of 9% and 24% for predicting no change"}}, "atoms_in_the_cell": {"Sb": 38, "Te": 62}, "density_g_per_cm3": 5.9, "youngs_modulus_gpa": 22.235, "mean_coordination": 2.58, "mean_bond_length_angstrom": 2.903, "formation_energy_ev_per_atom": 0.008, "bulk_modulus_gpa": 19.082, "shear_modulus_gpa": 8.514, "failures": [], "structure_from_the_learned_potential": {"cubic_cell_side_angstrom": 15.057, "positions_angstrom": {"Sb": [[5.983, 13.519, 11.033], [5.175, 1.879, 6.974], [13.477, 4.798, 2.414], [1.436, 0.443, 14.016], [9.929, 4.913, 14.018], [10.568, 11.295, 3.409], [6.292, 5.17, 6.731], [11.917, 0.602, 7.607], [14.287, 8.799, 1.893], [4.986, 7.143, 11.335], [6.558, 10.913, 8.014], [0.429, 7.368, 11.336], [1.814, 7.119, 4.017], [5.627, 5.91, 2.511], [4.937, 3.568, 13.752], [10.576, 11.372, 8.928], [11.929, 7.037, 10.886], [14.103, 12.216, 0.52], [7.958, 2.277, 3.996], [8.348, 13.781, 12.736], [8.144, 13.875, 5.766], [8.154, 8.478, 5.227], [7.878, 2.714, 11.197], [13.539, 1.007, 1.543], [2.816, 14.586, 9.046], [12.021, 0.076, 3.858], [11.376, 7.283, 1.781], [12.099, 13.722, 12.673], [2.64, 6.738, 8.04], [3.451, 10.331, 5.928], [5.516, 14.536, 0.464], [1.252, 3.302, 9.679], [12.114, 1.554, 12.002], [10.206, 4.411, 8.151], [14.216, 3.213, 5.653], [14.418, 12.325, 7.272], [3.322, 14.491, 4.189], [4.808, 10.684, 14.299]], "Te": [[10.934, 8.77, 4.632], [8.255, 14.704, 2.969], [10.882, 4.387, 11.022], [1.507, 10.507, 1.313], [9.558, 8.184, 11.915], [13.152, 9.832, 8.307], [13.356, 11.629, 3.409], [3.397, 1.811, 0.587], [5.106, 14.125, 6.428], [10.06, 9.579, 0.711], [14.813, 12.999, 12.792], [8.726, 9.082, 8.245], [14.642, 2.709, 13.935], [11.359, 6.971, 8.056], [0.788, 14.445, 1.644], [2.167, 1.462, 7.031], [11.556, 13.772, 0.389], [3.925, 4.485, 9.749], [5.134, 2.51, 4.174], [2.544, 5.011, 5.774], [1.645, 12.249, 4.768], [7.627, 5.117, 9.207], [13.895, 9.803, 10.98], [4.091, 8.81, 3.621], [3.833, 6.355, 13.887], [10.4, 10.864, 11.916], [2.767, 8.82, 10.609], [3.948, 13.353, 13.414], [2.961, 5.294, 1.97], [1.498, 4.151, 12.429], [6.084, 7.664, 0.303], [9.988, 0.726, 10.148], [0.972, 0.655, 10.816], [6.537, 3.598, 1.075], [13.234, 2.945, 8.494], [14.217, 0.114, 5.637], [7.292, 5.214, 12.757], [10.84, 12.602, 6.053], [10.821, 2.21, 14.454], [5.429, 7.804, 7.415], [13.027, 9.703, 14.531], [14.901, 6.123, 8.91], [0.103, 6.366, 0.54], [9.333, 5.342, 1.744], [4.481, 12.684, 2.385], [1.674, 11.995, 8.871], [8.771, 5.52, 5.383], [12.924, 13.67, 9.348], [1.13, 8.883, 6.488], [0.402, 2.844, 2.865], [12.584, 6.225, 14.206], [5.464, 1.19, 10.412], [8.067, 13.177, 8.873], [2.048, 9.716, 13.717], [7.504, 12.306, 14.973], [11.595, 2.842, 4.503], [7.639, 9.304, 2.248], [7.487, 1.235, 13.789], [6.221, 9.756, 12.055], [6.87, 11.23, 5.195], [8.298, 1.722, 6.758], [13.558, 6.071, 4.912]]}}, "structure_relaxed_by_dft": {"cubic_cell_side_angstrom": 15.225, "positions_angstrom": {"Sb": [[5.97, 13.311, 11.257], [5.197, 1.707, 7.058], [13.643, 4.609, 2.263], [1.578, 0.43, 14.161], [10.418, 4.981, 14.182], [10.841, 11.575, 2.971], [5.884, 5.302, 7.109], [11.774, 0.61, 8.087], [14.575, 8.785, 1.871], [5.09, 7.234, 11.538], [6.549, 11.081, 8.068], [0.436, 7.451, 11.699], [1.819, 7.169, 4.099], [5.706, 5.962, 2.53], [5.266, 3.565, 13.988], [10.589, 11.598, 8.896], [11.751, 7.005, 10.772], [14.37, 12.314, 0.59], [8.022, 2.332, 4.044], [8.501, 13.608, 12.758], [8.338, 14.018, 5.764], [7.961, 8.82, 5.001], [8.105, 3.618, 10.914], [13.804, 0.973, 1.645], [2.88, 14.8, 9.252], [12.265, 0.063, 3.976], [11.648, 7.582, 2.533], [12.21, 13.737, 13.027], [2.451, 6.886, 8.224], [3.381, 10.407, 5.949], [5.81, 14.683, 0.476], [1.27, 3.361, 9.916], [12.195, 1.387, 12.357], [10.033, 4.738, 7.358], [14.288, 3.041, 5.806], [14.579, 12.507, 7.602], [3.325, 14.606, 4.262], [4.839, 10.714, 14.559]], "Te": [[10.823, 9.24, 4.778], [8.549, 14.967, 2.991], [10.899, 4.275, 11.046], [1.569, 10.579, 1.243], [9.431, 8.271, 11.974], [13.379, 9.996, 8.587], [13.594, 11.461, 3.494], [3.626, 1.856, 0.518], [5.047, 14.122, 6.554], [10.41, 9.639, 0.736], [14.965, 13.12, 13.025], [8.78, 9.36, 8.184], [14.884, 2.587, 14.129], [11.485, 7.113, 7.849], [0.905, 14.595, 1.636], [2.221, 1.475, 7.195], [11.75, 13.925, 0.582], [3.928, 4.634, 9.877], [5.17, 2.406, 4.314], [2.633, 5.14, 5.888], [1.633, 12.363, 4.762], [7.972, 5.828, 9.045], [13.823, 9.724, 11.31], [4.065, 8.867, 3.648], [3.983, 6.334, 14.095], [10.319, 10.947, 11.868], [2.82, 8.849, 10.773], [4.179, 13.398, 13.599], [3.031, 5.299, 2.042], [1.525, 4.135, 12.68], [6.113, 7.738, 0.343], [10.056, 0.756, 10.398], [0.975, 0.647, 10.968], [6.887, 3.754, 1.11], [13.223, 2.968, 8.574], [14.503, 0.139, 5.685], [7.617, 5.529, 12.925], [10.986, 12.827, 5.983], [10.626, 2.094, 14.625], [5.21, 7.999, 7.606], [13.198, 9.757, 14.768], [14.922, 6.201, 9.327], [0.143, 6.281, 0.384], [9.781, 5.59, 1.845], [4.577, 12.942, 2.357], [1.777, 12.175, 9.015], [8.169, 5.526, 5.27], [13.063, 13.808, 9.61], [1.032, 8.948, 6.492], [0.462, 2.83, 2.964], [13.105, 6.162, 13.849], [5.567, 0.906, 11.173], [8.095, 13.362, 8.879], [2.182, 9.83, 13.777], [7.717, 12.468, 15.18], [11.771, 2.886, 4.427], [7.747, 9.57, 2.156], [7.519, 1.26, 13.217], [6.332, 9.829, 12.354], [6.678, 11.387, 5.226], [8.447, 1.596, 6.802], [13.568, 6.131, 4.619]]}}, "run_times": ["melt and quench on a learned NEP in LAMMPS, and an anneal on PET-MAD-S 1.6, 6 runs (100 atoms): 1,080 to 1,484 s each on 4 vCPUs (AMD EPYC).", "r²SCAN+rVV10 relaxation in VASP, 6 runs (100 atoms): 850 to 7,372 s each on 16 vCPUs (AMD EPYC, Intel Xeon).", "r²SCAN response to a field in VASP, with no result, 3 runs: 104 to 151 s each on 16 vCPUs (AMD EPYC).", "r²SCAN+rVV10 elastic constants in VASP, with no result: 1,002 s on 16 vCPUs (Intel Xeon).", "HSE06 levels in VASP, 4 runs (100 atoms): 157 to 246 s each on 16 vCPUs (AMD EPYC, Intel Xeon).", "r²SCAN optical spectrum in VASP, 4 runs (100 atoms): 664 to 987 s each on 16 vCPUs (AMD EPYC, Intel Xeon).", "r²SCAN response to a field in VASP (100 atoms): 8,761 s on 16 vCPUs (AMD EPYC).", "r²SCAN+rVV10 elastic constants in VASP, 5 runs (100 atoms): 935 to 2,567 s each on 16 vCPUs (AMD EPYC, Intel Xeon)."]}